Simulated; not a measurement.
{"formula": "Ta3IrAl2C", "space_group": "Fd-3m", "property": "electric field gradients and quadrupole couplings", "method": {"name": "r²SCAN", "program": "dft", "known_error": "These runs use's own PAW data, which differ from the ground state's."}, "notes": ["The gradients are for atoms at rest. Vzz is the tensor's principal value of largest size. A coupling is the size of eQVzz/h, for the isotope's tabulated quadrupole moment Q (Stone, IAEA, INDC(NDS)-0833, 2021).", "Spin–orbit coupling is left out, which can move the gradients at and beside Ta and Ir. In our tests it moved some heavy elements' by next to nothing, and Bi's in Bi₂Se₃ by over half."], "caution": "Some of these results are doubtful; see the notes after them.", "structure": {"origin_choice": 2, "cell": {"a": 11.691}, "sites": [["Ta", "48f", 0.4384, 0.125, 0.125], ["Ir", "16c", 0, 0, 0], ["Al", "32e", 0.2082, 0.2082, 0.2082], ["C", "16d", 0.5, 0.5, 0.5]], "relaxed_in": "r²SCAN", "starting_structure": "a guess, made by putting other elements into another crystal's structure, and relaxing or resizing it with learned potentials"}, "values": {"sites": {"Ta": {"Vzz_1e21_V_per_m2": -19.2, "asymmetry": 0.33, "isotope": "181Ta", "quadrupole_coupling_size_MHz": 1468, "highest_NQR_line_MHz": 311}, "Ir": {"Vzz_1e21_V_per_m2": -10.2, "asymmetry": 0.0, "Vzz_axis": "along ⟨111⟩", "isotope": "191Ir", "quadrupole_coupling_size_MHz": 200, "highest_NQR_line_MHz": 100}, "Al": {"Vzz_1e21_V_per_m2": 0.7, "asymmetry": 0.0, "isotope": "27Al", "quadrupole_coupling_size_MHz": 2.5, "highest_NQR_line_MHz": 0.749}, "C": {"Vzz_1e21_V_per_m2": -0.37, "asymmetry": 0.0}}}, "ground_state": {"method": "r²SCAN", "program": "dft", "energy_above_hull_meV_per_atom": 0, "magnetic_order": "none"}, "notes_on_the_results": {"notes": ["Among the atoms of Ir, Vzz lies along 4 different directions.", "By Löwdin's projections in the DFT code, Ir's d orbitals hold 8.08 electrons, and dxy + dx²−y² − (dxz + dyz)/2 − dz² is −0.22, with z along the axis of Vzz. These counts move charge from anions to cations, so they compare only between sites with like neighbours, and to about 0.03 electron. A positive imbalance makes Vzz more positive, but uneven p orbitals, which aren't counted, often outweigh it.", "The gradient at Ir is less sure than the known error says.", "At Ta, Al and C, a coarser mesh of k-points may change the gradient by up to a quarter, or by 0.04 × 10²¹ V/m² where it is small."]}, "run_times": {"this_property": ["r²SCAN single point with electric field gradients (28 atoms, 7×7×7 k-mesh): 84 s on 4 vCPUs (Intel Xeon).", "r²SCAN single point with electric field gradients on a coarser k-mesh as a check (28 atoms, 5×5×5 k-mesh): 26 s on 4 vCPUs (Intel Xeon).", "r²SCAN single point (28 atoms, 6×6×6 k-mesh): 32 s on 4 vCPUs (AMD EPYC).", "Together these used 9.5 vCPU-minutes."]}}